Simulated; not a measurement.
{"formula": "Ce2P3N7", "space_group": "C2/c", "property": "refractive index and optical absorption", "method": {"name": "r²SCAN by independent particles, moved to HSE06's gap, without excitons, local fields, phonons or spin–orbit coupling", "program": "dft", "known_error": "We have no test on magnets, and in our tests on 54 other crystals with direct gaps over 1.2 eV, it missed the refractive index measured below the gap by 3% on average."}, "notes": ["Spin–orbit coupling, which is left out, splits a partly filled f shell, and may change the gap and this spectrum markedly.", "The onsets share the error of HSE06's gap. We have no test on such magnets, and in our tests on 44 magnetic insulators of 3d metals HSE06 missed the measured gap by 0.7 eV on average.", "Coordinates of k are in the reciprocal axes of the conventional cell.", "The remaining notes are on the crystal's structure and ground state.", "r²SCAN leaves the 4f electron of trivalent Ce at the Fermi level, which can make an insulator a metal. A partly filled 4f shell has several states in r²SCAN, and a calculation can end in one that is up to 0.1 eV per atom above the lowest.", "Beside the open 4f shell of trivalent Ce, Eu or Yb, the gap in r²SCAN usually opens at the 4f levels, and was 4 to 8 times too narrow in our tests on five oxides.", "r²SCAN can choose the wrong magnetic order, or give one to a crystal that really has none."], "caution": "Some of these results are doubtful; see the notes after them.", "structure": {"cell": {"a": 7.816, "b": 10.282, "c": 7.803, "beta": 111.24}, "sites": [["Ce", "8f", 0.2255, 0.0405, 0.4803], ["P", "4e", 0, 0.743, 0.25], ["P", "8f", 0.1134, 0.2738, 0.1336], ["N", "4e", 0, 0.3464, 0.25], ["N", "8f", 0.0281, 0.3491, 0.9299], ["N", "8f", 0.1054, 0.1202, 0.1329], ["N", "8f", 0.177, 0.1621, 0.7723]], "relaxed_in": "r²SCAN", "starting_structure": "a calculated one from the Open Quantum Materials Database"}, "values": {"refractive_index_at_long_wavelengths": 2.14, "electronic_permittivity": 4.59, "refractive_index_at_589_nm": 2.19, "refractive_index_at_589_nm_by_polarisation": {"at 44° from a": 2.14, "at 22° from c": 2.17, "along b": 2.28}, "birefringence_at_long_wavelengths": 0.113, "birefringence_at_589_nm": 0.139, "abbe_number": 26, "onset_of_direct_absorption_at_1_per_μm_eV": 3.2, "onset_above_band_gap_eV": 0.08, "onset_of_direct_absorption_at_10_per_μm_eV": 3.34, "direct_absorption_at_589_nm_per_μm": 0, "efficiency_of_an_ideal_solar_cell_0.5_μm_thick_by_direct_absorption_percent": 2.7}, "ground_state": {"method": "r²SCAN", "program": "dft", "energy_above_hull_meV_per_atom": 0, "magnetic_order": "ferromagnetic", "kind_of_order_is_decided_in_this_method": false}, "notes_on_the_results": {"notes": ["Every transition is moved up by 2.41 eV, which makes the least direct gap 3.20 eV, as in HSE06. The band gap in HSE06 is 3.12 eV, and without phonons nothing is absorbed between the two.", "The transition across r²SCAN's least direct gap, at the zone-boundary point k = (0, 1, 0), is weak: its Kane energy 2|p|²/m is 0.02 eV, as a mean over polarisations. That is summed over the 2 transitions within about 0.03 eV of the lowest. No transition at that point up to 3.0 eV higher has a mean Kane energy of 1 eV.", "The polarisations' onsets lie close together: their spread, from where one reaches 1 per μm to where all do, is 0.08 eV.", "Up to 10 eV, the mean ε₂, smoothed by 0.1 eV, has peaks of 1.1 at 3.4 eV and 0.62 at 3.9 eV.", "Sunlight (AM1.5G) offers 1.3 mA/cm² above the band gap of 3.12 eV, of which a film 500 nm thick on a mirror, with no reflection at its front, absorbs 1.0 by direct transitions. With only the radiative loss of a perfect absorber with that gap, a film's efficiency would be 2.7%. That is as uncertain as the absorption near the edge.", "The shift exceeds the gap that it corrects, so the strength of the absorption near the edge is uncertain. Where that absorption is strong, the index is uncertain too, even at long wavelengths. In a magnet one shift for all transitions is crude, and those within an ion's own shell, which colour many such crystals, are missing. r²SCAN misplaces the f levels of Ce, so the transitions from or to them are unreliable.", "The remaining notes are on the crystal's structure and ground state.", "The magnetic order is undecided, since the lowest states are too close to rank with confidence.", "The gap depends on the order: in r²SCAN and on the same k-points, another state, with a net moment of 1.0 μB per formula unit, has a gap that is 0.09 eV wider."]}, "run_times": {"this_property": ["HSE06 single point with band energies (24 atoms, 24 k-points, bands at 3 k-points, spin-polarised): 16 min on 16 vCPUs (AMD EPYC).", "r²SCAN single point with independent-particle optics, 2 runs (24 atoms, 144 k-points, spin-polarised): 3.1 min (1 k-point for the optics, 79 empty bands) and 21 min (114 empty bands, k·p interpolation between the k-points) on 16 vCPUs (AMD EPYC).", "Together these used 11 vCPU-hours."]}}